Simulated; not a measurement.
{"material": "amorphous Ge₃₈As₃₁Te₃₁", "nominal_atomic_percent": {"As": 31.0, "Ge": 38.0, "Te": 31.0}, "how_its_cells_were_made": "A learned potential (a NEP) cooled 6 melts of about 100 atoms (starting temperature 1200 K) at 0.7 K/ps, under 0.3 GPa, and another, PET-MAD, annealed them. VASP, in r²SCAN+rVV10 without spin, then relaxed each glass's atoms and volume at 0 K. The melts were cooled under a load, which was chosen to bring six trial glasses near their measured densities. So fast a quench leaves more disorder than a real glass has, and the composition may really crystallise or unmix.", "cell": "Number 4 of 6. One cell's values scatter about the glass's.", "atoms_in_the_cell": {"As": 32, "Ge": 39, "Te": 32}, "structure": {"method": "A learned potential's quench, last relaxed in r²SCAN+rVV10 by our DFT code.", "cubic_cell_side_angstrom": 14.323, "positions_angstrom": {"As": [[7.89, 14.27, 8.67], [10.88, 13.77, 6.76], [7.58, 3.4, 8.97], [7.91, 13.83, 0.18], [6.82, 3.44, 4.76], [1.8, 3.78, 12.19], [11.46, 6.77, 14.17], [5.38, 2.25, 12.51], [3.37, 2.59, 9.57], [7.64, 12.14, 7.36], [9.33, 1.3, 7.2], [2.2, 14.02, 10.21], [2.47, 14.03, 4.79], [5.37, 0.74, 7.02], [6.94, 5.24, 10.45], [5.45, 1.85, 2.25], [11.61, 13.37, 9.84], [0.6, 0.21, 8.3], [3.93, 5.47, 3.15], [3.93, 0.12, 1.5], [1.65, 6.47, 3.07], [13.62, 9.48, 11.91], [6.43, 6.45, 6.56], [11.48, 12.29, 13.56], [12.45, 10.34, 8.12], [10.76, 11.02, 9.83], [4.52, 4.84, 6.71], [4.85, 7.15, 1.55], [3.61, 1.73, 5.57], [0.98, 10.93, 12.96], [3.49, 5.9, 8.74], [12.7, 13.73, 11.98]], "Ge": [[1.09, 6.32, 5.57], [5.31, 2.94, 8.16], [12.51, 7.85, 7.97], [10.9, 2.41, 3.88], [13.01, 4.55, 8.38], [12.02, 13.33, 3.04], [1.8, 12.92, 6.87], [11.04, 3.53, 0.48], [7.89, 4.5, 6.75], [8.63, 8.97, 0.53], [12.1, 4.79, 12.88], [2.49, 7.63, 7.28], [9.3, 12.44, 5.48], [2.15, 2.07, 7.57], [13.63, 11.64, 0.27], [5.78, 6.78, 8.91], [2.14, 9.6, 8.87], [0.37, 12.48, 11.13], [7.38, 1.25, 5.61], [6.83, 1.88, 0.16], [5.6, 12.88, 0.62], [9.91, 8.21, 12.86], [8.91, 11.1, 1.94], [11.12, 3.92, 10.63], [3.79, 0.6, 13.41], [5.31, 10.63, 1.53], [8.4, 10.25, 8.82], [13.47, 8.0, 13.93], [11.3, 10.27, 12.16], [9.44, 14.24, 10.58], [0.15, 4.67, 13.82], [7.36, 7.45, 2.07], [8.79, 3.87, 3.31], [3.9, 3.91, 13.58], [3.68, 3.5, 1.7], [0.31, 4.54, 2.02], [14.31, 10.52, 9.64], [10.19, 6.88, 7.97], [2.92, 10.48, 4.42]], "Te": [[2.73, 10.12, 1.82], [13.08, 7.49, 5.4], [4.21, 12.47, 12.71], [5.15, 6.19, 13.45], [0.17, 13.2, 2.1], [9.61, 2.07, 11.99], [12.09, 4.69, 2.79], [1.48, 6.94, 13.71], [10.77, 10.77, 3.93], [3.61, 11.81, 8.42], [9.15, 6.79, 10.49], [6.36, 9.62, 13.67], [12.87, 0.23, 5.26], [9.11, 8.89, 6.66], [8.3, 4.18, 0.63], [10.49, 4.72, 6.44], [6.94, 9.84, 3.47], [4.27, 8.55, 5.52], [7.97, 12.71, 12.1], [1.38, 1.22, 12.56], [13.28, 9.51, 1.73], [7.99, 13.9, 3.71], [3.28, 8.66, 11.05], [0.63, 10.91, 5.64], [1.48, 2.27, 2.39], [5.87, 9.16, 10.06], [0.4, 3.8, 6.36], [13.31, 2.49, 10.03], [4.58, 12.53, 4.54], [14.31, 6.74, 9.49], [10.96, 1.11, 1.45], [9.03, 6.47, 3.8]]}}, "density": {"method": "The volume that VASP's r²SCAN+rVV10 gave after the learned potential's quench.", "known_error": "It was about 4% under the measured density in 32 chalcogenide glasses and films.", "g_per_cm3": 5.26}, "thermal_conductivity": {"method": "Calculated by the harmonic theory of Allen and Feldman, in r²SCAN+rVV10 without spin, by our plane-wave PAW DFT code. That relaxed the cell's atoms again at its volume, to 0.003 eV/Å, and found its force constants by perturbation theory, at 300 eV and Γ. They were interpolated to 4×4×4 wavevectors. The long-ranged forces of the Born charges are left out in this cell, where the filled and empty levels at that k-point, which may be a defect's, lie within 0.5 eV, and the levels there are smeared by 0.05 eV. A mode's diffusivity sums its couplings to the others by the heat flux, and we gave that sum's delta function a Gaussian's standard deviation of 0.4 meV, which is four spacings of the lower half of the modes. The modes have Bose–Einstein statistics, and the structure is frozen at every temperature. Anharmonicity, the long free paths of sound waves, any electrons' heat and a film's interfaces are left out.", "known_error": "It usually reads low, and it failed its check on changes. For about 35 chalcogenide glasses and films at room temperature, it gave a median of about 0.75 of the measured value, and 0.6 to 1.15 for eight in ten. Most bulk selenides read about 0.7, as did Ge₂Sb₂Te₅, the best-measured film, while one laboratory's films and two Te-rich glasses mostly read high. It followed the changes among bulk Ge–Ga–Se glasses, but among like tellurides it did worse than assuming none. Other temperatures are unchecked, and many such glasses soften or crystallise below 600 K.", "cautions": ["Some of these results are doubtful; see the notes after them."], "at_300_k_w_per_m_k": 0.168, "along_x_y_and_z_at_300_k_w_per_m_k": [0.165, 0.186, 0.152], "by_temperature_w_per_m_k": {"100 K": 0.153, "150 K": 0.161, "200 K": 0.165, "250 K": 0.167, "300 K": 0.168, "400 K": 0.169, "500 K": 0.169, "600 K": 0.169}, "notes_on_the_results": {"cautions": ["In this cell, some interpolated modes away from Γ are imaginary, and are left out.", "In this cell, halving or doubling the Gaussian changes the value at 100 K by 10%."]}}, "run_times": ["r²SCAN+rVV10 relaxation, perturbation theory and Allen–Feldman sums in our DFT code (103 atoms): 1,134 s on 16 vCPUs (AMD EPYC)."]}